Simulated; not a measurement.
{"formula": "FeTiO3", "space_group": "R-3", "property": "relaxed structure and ground state", "method": {"name": "revPBE", "program": "dft", "in_general": "The crystal is relaxed with density functional theory in a plane-wave PAW code, using revPBE, a GGA functional, with spin. DFT starts from a learned potential's guess (PET-MAD or PET-OMat) where that lies near the starting structure, and from the starting structure too where the guess goes far. A few collinear magnetic orders are tried wherever a moment survives, and the relaxation keeps the starting symmetry unless such an order lowers it. All this is at 0 K, for perfectly ordered crystals, without zero-point energy, spin–orbit coupling, a Hubbard U or long-range dispersion forces.", "caveats": ["The ground state's runs didn't search the filling of the open d or f shell, so a state of lower energy, perhaps with a gap, may have been missed."]}, "structure": {"cell": {"a": 5.109, "c": 14.31}, "sites": [["Fe", "6c", 0, 0, 0.1493], ["Ti", "6c", 0, 0, 0.3535], ["O", "18f", 0.0147, 0.3658, 0.9211]], "relaxed_in": "revPBE", "starting_structure": "a measured one from the Crystallography Open Database", "before_relaxation": {"space_group": "R-3", "cell": {"a": 5.088, "c": 14.091}, "sites": [["Fe", "6c", 0, 0, 0.1446], ["Ti", "6c", 0, 0, 0.3536], ["O", "18f", 0.0162, 0.373, 0.9217]]}}, "values": {"volume_Å3_per_atom": 10.78, "density_g_per_cm3": 4.67, "formation_energy_eV_per_atom": -2.066, "band_gap_eV": 0.0, "magnetic_order": "ferromagnetic", "net_spin_moment_μB_per_formula_unit": 4.0, "largest_atomic_spin_moment_μB": 3.36}, "measured": ["Measured at an unlisted temperature: a = 5.088 Å and c = 14.091 Å (Yamanaka et al., Physics and Chemistry of Minerals, 2007; COD 9010912). The relaxed volume is 2.4% larger. In the measured cell, the relaxed fractional coordinates put every atom within 0.07 Å of its measured place."], "notes_on_the_results": {"notes": ["Relaxed FeTiO₃: space group R-3, 10 atoms in the primitive cell, 10.78 Å³ per atom, 4.67 g/cm³", "Neighbours: Fe has 6 O (3 at 2.09 and 3 at 2.18 Å) [FeO₆ octahedron, angles 78 to 99°]. Ti has 6 O (3 at 1.90 and 3 at 2.13 Å) [TiO₆ octahedron, uneven bonds, angles 80 to 102°]. O has 2 Ti at 1.90 and 2.13 Å and 2 Fe at 2.09 and 2.18 Å. The shortest Fe–Ti distance is 2.92 Å, Fe–Fe 2.99 Å and Ti–Ti 3.01 Å.", "Formation energy: −2.066 eV per atom, from ferromagnetic bcc Fe (space group Im-3m), hcp Ti (space group P6_3/mmc) and O₂ molecules.", "Magnetism: ferromagnetic, with a net moment of 4.00 μB per formula unit (μ₀M = 0.865 T). The moments within atomic spheres, whose radii are about 0.4 of each atom's shortest bond and so grow with it, are Fe 3.36, Ti 0.03, O 0.09 μB.", "This is the lowest state found from 14 collinear starts. On the structure to which parallel spins first relaxed, rougher runs with fewer k-points give the states these energies in meV per Fe, by the share of Fe–Fe pairs that are opposed: parallel, 0; none at 2.99 Å and half at 4.23 Å, +15.2; none at 2.99 Å and all at 4.23 Å, +30; 1/3 at 2.99 Å and none at 4.23 Å, +40; all at 2.99 Å and all at 4.23 Å, +182. With each relaxed and with the full k-points, the best other state lies 8.5 meV per Fe higher. The list leaves out further states, from +41 up.", "Parallel spins gain 10.3 meV per Fe on leaving the crystal's symmetry, under which the electrons share a degenerate level's orbitals equally. That comes from filling some of those orbitals rather than others, together with the distortion, and mostly from the filling if the atoms hardly move.", "That distortion strains the crystal by up to 1.5% and shifts atoms by up to 0.07 Å, which is averaged out in the structure above. Before that averaging, Fe has 6 O at 2.04 to 2.24 Å.", "Band gap (revPBE): none, as the valence and conduction bands overlap, by at least 0.18 eV. The density of states at the Fermi level, averaged over about 0.1 eV, is 0.23 per eV per atom. Its spin polarisation is 100%, in favour of the minority spin. It is a half-metal: the majority spin has a gap of 1.87 eV, with the Fermi level 1.09 eV above the gap's lower edge."]}, "run_times": {"this_calculation": ["revPBE single point, 12 runs: from 2 s (10 atoms, 196 k-points, light settings) to 25 s (10 atoms, 100 k-points, spin-polarised, light settings) on 4 vCPUs (AMD EPYC), summing to 1.9 min.", "revPBE single point, 12 runs (spin-polarised): from 5 s (20 atoms, 100 k-points, light settings) to 62 s (20 atoms, 432 k-points) on 16 vCPUs, summing to 4.0 min.", "revPBE relaxation, 3 runs (spin-polarised): from 34 s (10 atoms, 432 k-points, 7 steps) to 1.9 min (20 atoms, 192 k-points, 8 steps) on 16 vCPUs (AMD EPYC), summing to 4.0 min.", "revPBE single point with band energies, 6 runs (10 atoms, 900 k-points, spin-polarised): from 29 s (bands at 37 k-points) to 39 s (bands at 30 k-points) on 16 vCPUs (AMD EPYC), summing to 3.4 min.", "Together these used 3.2 vCPU-hours."]}}